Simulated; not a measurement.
{"formula": "CeMgPN", "space_group": "R-3m", "property": "relaxed structure and formation energy", "method": {"name": "r²SCAN", "program": "dft", "known_error": "On compounds other than oxides and halides in our tests, it missed measured formation enthalpies by 0.06 eV per atom and volumes by 1.6% on average. Its competing phases and elements may have used any of our builds. Put on one zero, their energies agreed within 0.13 meV per atom in nine of ten, but about one magnetic run in fifty ended in another state."}, "notes": ["A learned potential took the relaxation's first steps, and DFT finished it. No distortion of lower symmetry was looked for, except any that an order of spins or orbitals brings, so the crystal may be unstable against one.", "The hull is built from a list of measured and predicted phases of these elements, in the same method. Most of those were relaxed by a learned potential and then loosely by DFT, which in a few left the potential's cell as it was.", "The formation energy is relative to fcc Ce, hcp Mg, black P (measured enthalpies usually start from red P or else from white P, which lies higher) and N₂ molecules.", "Our list of phases has no other structure of this formula, so none was compared."], "structure": {"cell": {"a": 4.078, "c": 30.795}, "sites": [["Ce", "6c", 0, 0, 0.1224], ["Mg", "6c", 0, 0, 0.3021], ["P", "6c", 0, 0, 0.3894], ["N", "6c", 0, 0, 0.1941]], "relaxed_in": "r²SCAN", "before_relaxation": {"source": "a calculated one, made by putting other elements into a structure from the Materials Project or the Crystallography Open Database and relaxing it with the learned potential PET-OMat", "space_group": "R-3m", "cell": {"a": 4.092, "c": 30.804}, "sites": [["Ce", "6c", 0, 0, 0.1221], ["Mg", "6c", 0, 0, 0.3019], ["P", "6c", 0, 0, 0.3898], ["N", "6c", 0, 0, 0.1945]]}}, "values": {"formation_energy_eV_per_atom": -1.323, "energy_above_hull_meV_per_atom": 55, "cohesive_energy_eV_per_atom": 4.79, "band_gap_eV": 1.02, "gap_is_direct": true, "least_direct_gap_eV": 1.02, "density_g_per_cm3": 4.7, "volume_Å3_per_atom": 18.48, "magnetic_order": "none", "dimensions_of_bonding": 3, "is_polar": false, "nearest_neighbours_Å": {"Ce–N": 2.21, "Mg–P": 2.48}, "neighbours": {"Ce": "4 N (1 at 2.21 and 3 at 2.41 Å) and 3 P at 3.12 Å", "Mg": "4 P (3 at 2.48 and 1 at 2.69 Å) [MgP₄ tetrahedron]", "P": "4 Mg (3 at 2.48 and 1 at 2.69 Å) and 3 Ce at 3.12 Å", "N": "4 Ce (1 at 2.21 and 3 at 2.41 Å)"}, "shortest_distances_of_other_pairs_Å": {"Mg–Mg": 3.04, "Ce–Ce": 3.6, "Ce–Mg": 3.66}, "lowest_mixture_of_other_formulas": [{"formula": "CeP", "space_group": "Fm-3m", "share_of_atoms": 0.438, "formation_energy_eV_per_atom": -1.767, "structure_is_from": "the Materials Project"}, {"formula": "Mg3N2", "space_group": "Ia-3", "share_of_atoms": 0.312, "formation_energy_eV_per_atom": -0.922, "structure_is_from": "the Materials Project"}, {"formula": "Mg2PN3", "space_group": "Cmc2_1", "share_of_atoms": 0.188, "formation_energy_eV_per_atom": -1.125, "structure_is_from": "the Materials Project"}, {"formula": "CeN", "space_group": "Fm-3m", "share_of_atoms": 0.062, "formation_energy_eV_per_atom": -1.7, "structure_is_from": "the Materials Project"}], "energy_above_that_mixture_meV_per_atom": 55}, "notes_on_the_results": {"notes": ["Through its 3 P and 4 N, Ce shares edges with 9 Ce and 3 Mg, and corners with 6 Mg. Through its 4 P, Mg shares edges with 3 Ce and 3 Mg, and corners with 6 Ce and 6 Mg (Mg–P–Mg 111°).", "No moments survive from a start with parallel spins.", "The band gap is direct, at a point near k = (0.03, 0.01, 0). Here k is in the reciprocal axes of the conventional cell.", "At its size, the gap in r²SCAN is typically 20 to 40% too narrow, by our tests, and can be under half the real one."]}, "run_times": {"relaxation_and_ground_state": ["r²SCAN single point, 2 runs (8 atoms): 11 s (338 k-points) and 12 s (100 k-points, spin-polarised) on 4 vCPUs (Intel Xeon).", "r²SCAN relaxation (8 atoms, 100 k-points, 6 steps): 7 s on 4 vCPUs (Intel Xeon).", "r²SCAN single point with band energies, 4 runs (8 atoms, 100 k-points): from 6 s (bands at 3 k-points) to 10 s (bands at 59 k-points) on 4 vCPUs (Intel Xeon), summing to 30 s.", "Together these used 4.0 vCPU-minutes."]}}